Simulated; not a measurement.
{"formula": "C14H15N5O", "space_group": "P-1", "property": "refractive index and optical absorption", "method": {"name": "r²SCAN+rVV10 by independent particles, moved to HSE06's gap, without excitons, local fields, phonons or spin–orbit coupling", "program": "dft", "known_error": "In our tests on three crystals of molecules or rare-gas atoms the refractive index was 6 to 9% too high, partly because their relaxed cells are denser than the measured ones."}, "notes": ["Local fields, which are strong in a molecule or a molecular ion, would lower the index most along its bonds, and can halve the birefringence, though they hardly changed a carbonate's.", "The onsets rest on HSE06's gap, which is too narrow in such crystals, and leave out excitons, which lower a real edge and so take back much of that error, or reverse it. In our two tests, that gap lay 0.3 and 0.4 eV above the measured edge of absorption."], "caution": "The crystal's structure or ground state is in some doubt; see the notes after the results.", "structure": {"cell": {"a": 5.91, "b": 10.058, "c": 10.626, "alpha": 93.17, "beta": 98.93, "gamma": 102.21}, "sites": [["C", "2i", -0.0031, 0.4966, 0.1882], ["C", "2i", 0.0523, 0.6254, 0.1246], ["C", "2i", 0.1178, 0.2976, 0.8981], ["C", "2i", 0.1355, 0.8596, 0.0167], ["C", "2i", 0.1524, 0.0424, 0.345], ["C", "2i", 0.1612, 0.9156, 0.3847], ["C", "2i", 0.1789, 0.6595, 0.476], ["C", "2i", 0.3042, 0.7812, 0.0369], ["C", "2i", 0.3282, 0.25, 0.2456], ["C", "2i", 0.3337, 0.1181, 0.2899], ["C", "2i", 0.3533, 0.8558, 0.3706], ["C", "2i", 0.4394, 0.3286, 0.5965], ["C", "2i", 0.463, 0.0673, 0.6839], ["C", "2i", 0.4739, 0.9398, 0.7226], ["H", "2i", 0.003, 0.0856, 0.3567], ["H", "2i", 0.0043, 0.6409, 0.4174], ["H", "2i", 0.0195, 0.8616, 0.4285], ["H", "2i", 0.1718, 0.956, 0.9741], ["H", "2i", 0.1775, 0.7167, 0.5665], ["H", "2i", 0.215, 0.561, 0.4978], ["H", "2i", 0.291, 0.3337, 0.8742], ["H", "2i", 0.3208, 0.4704, 0.165], ["H", "2i", 0.2972, 0.2842, 0.5166], ["H", "2i", 0.3112, 0.1075, 0.6958], ["H", "2i", 0.33, 0.8821, 0.7635], ["H", "2i", 0.3745, 0.3132, 0.6863], ["H", "2i", 0.476, 0.8144, 0.01], ["H", "2i", 0.4802, 0.301, 0.2056], ["H", "2i", 0.4886, 0.4384, 0.5911], ["O", "2i", 0.1917, 0.5403, 0.7746], ["N", "2i", 0.0761, 0.1799, 0.9514], ["N", "2i", 0.1524, 0.3066, 0.2515], ["N", "2i", 0.1725, 0.4285, 0.1997], ["N", "2i", 0.2636, 0.6643, 0.0908], ["N", "2i", 0.3563, 0.7282, 0.4068]], "relaxed_in": "r²SCAN+rVV10", "starting_structure": "a measured one from the Crystallography Open Database"}, "values": {"refractive_index_at_long_wavelengths": 1.99, "electronic_permittivity": 3.96, "refractive_index_at_589_nm": 2.41, "refractive_index_at_589_nm_by_polarisation": {"at 33° from c": 1.62, "at 25° from a": 1.96, "at 17° from b": 3.31}, "birefringence_at_long_wavelengths": 0.872, "birefringence_at_589_nm": 1.689, "abbe_number": null, "onset_of_direct_absorption_at_1_per_μm_eV": 2.2, "onset_above_band_gap_eV": 0.04, "onset_of_direct_absorption_at_10_per_μm_eV": 2.24, "direct_absorption_at_589_nm_per_μm": 0, "efficiency_of_an_ideal_solar_cell_0.5_μm_thick_by_direct_absorption_percent": 18.1}, "ground_state": {"method": "r²SCAN+rVV10", "program": "dft", "energy_above_hull_meV_per_atom": 234, "magnetic_order": "none"}, "notes_on_the_results": {"notes": ["Every transition is moved up by 0.69 eV, which makes the least direct gap 2.20 eV, as in HSE06. The band gap in HSE06 is 2.17 eV, and without phonons nothing is absorbed between the two.", "The transition across r²SCAN+rVV10's least direct gap, at Γ, is forbidden or nearly so: its Kane energy 2|p|²/m is under 0.01 eV. The first transition at that point whose mean Kane energy is 1 eV or more lies 0.91 eV higher. But absorption is strong just above that gap, so the transition across the least direct gap doesn't describe the edge.", "Some polarisation reaches 1 per μm at 2.20 eV, and at 3.66 eV all of them do, a spread of 1.45 eV. The first polarisation lies at 12° from b and the last nearly perpendicular to the bc plane, 85° apart.", "Up to 9 eV, the mean ε₂, smoothed by 0.1 eV, has 8 peaks, of which the lowest in energy and the most prominent are 3.3 at 2.5 eV, 3.7 at 3.2 eV, 2.7 at 5.1 eV and 2.3 at 5.9 eV.", "The mean index doesn't rise from 656 nm to 486, where it is 2.23 and 2.17, so it has no Abbe number.", "Sunlight (AM1.5G) offers 11.2 mA/cm² above the band gap of 2.17 eV, of which a film 500 nm thick on a mirror, with no reflection at its front, absorbs 10.5. With only the radiative loss of a perfect absorber with that gap, a film's efficiency would be 18.1%.", "The remaining notes are on the crystal's structure and ground state.", "Its volume ends 8% smaller than in the measured structure from which it began. The calculation leaves out thermal and zero-point expansion.", "In our tests on crystals of molecules, so narrow a gap in r²SCAN+rVV10 was typically 25 to 40% narrower than HSE06's, which may itself be too narrow."]}, "run_times": {"this_property": ["HSE06 single point with band energies (70 atoms, 20 k-points, bands at 8 k-points): 33 s on 32 vCPUs (AMD EPYC).", "r²SCAN+rVV10 single point with independent-particle optics (70 atoms, 32 k-points, 258 bands, k·p interpolation between the k-points): 55 s on 16 vCPUs (AMD EPYC).", "r²SCAN+rVV10 single point with independent-particle optics (70 atoms, 32 k-points, 1 k-point for the optics, 88 empty bands): 36 s on 16 vCPUs (AMD EPYC).", "Together these used 42 vCPU-minutes."]}}